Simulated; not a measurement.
{"formula": "ZnSc2Se4", "space_group": "Fd-3m", "property": "electric field gradients and quadrupole couplings", "method": {"name": "r²SCAN", "program": "dft", "known_error": "In our tests on 74 crystals, 83 quadrupole couplings of various elements lay typically 10% from the measured ones, and within 25% four times in five, though small ones can be far off."}, "notes": ["The gradients are for atoms at rest. Vzz is the tensor's principal value of largest size. A coupling is the size of eQVzz/h, for the isotope's tabulated quadrupole moment Q (Stone, IAEA, INDC(NDS)-0833, 2021)."], "values": {"sites": {"Zn": {"Vzz_1e21_V_per_m2": 0.0}, "Sc": {"Vzz_1e21_V_per_m2": 0.77, "asymmetry": 0.0, "Vzz_axis": "along ⟨111⟩", "isotope": "45Sc", "quadrupole_coupling_size_MHz": 4.08, "highest_NQR_line_MHz": 0.874}, "Se": {"Vzz_1e21_V_per_m2": 12.1, "asymmetry": 0.0}}}, "structure": {"origin_choice": 2, "cell": {"a": 10.999}, "sites": [["Zn", "8a", 0.125, 0.125, 0.125], ["Sc", "16d", 0.5, 0.5, 0.5], ["Se", "32e", 0.2545, 0.2545, 0.2545]], "relaxed_in": "r²SCAN", "starting_structure": "a calculated one from the Materials Project"}, "ground_state": {"method": "r²SCAN", "program": "dft", "energy_above_hull_meV_per_atom": 14, "magnetic_order": "none"}, "notes_on_the_results": {"notes": ["Among the atoms of Sc, Vzz lies along 4 different directions.", "The remaining notes are on the crystal's structure and ground state.", "At its size, the gap in r²SCAN is typically 20 to 40% too narrow, by our tests, and can be under half the real one."]}, "run_times": {"this_property": ["r²SCAN single point with electric field gradients (14 atoms, 5×5×5 k-mesh): 8 s on 4 vCPUs (AMD EPYC)."]}}